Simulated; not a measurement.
{"fragment": "CHCCH", "formula": "C3H2", "face": "Mo(110)", "about": "Part of a network of reactions for the thermal atomic layer deposition of Mo on itself. The slab was cut from the crystal at rev-vdW-DF2's lattice (a = 3.149 Å), and is 6.7 Å thick, with its lowest 50% of atoms held. In rev-vdW-DF2's tests of this slab with Cl, CO and an adatom, a finer k-mesh than the energies' moved an energy of adsorption by up to 0.03 eV (1.5%), a wider cell (where the site was the same) by 0.02 eV (0.8%), and more held layers by 0.02 eV (0.9%), where the percentages are of those energies' mean size. ", "method": "Plane-wave PAW DFT. rev-vdW-DF2 made the structures and vibrations, from starts that learned potentials proposed, and r²SCAN+rVV10, optB88-vdW and RPBE are single points on those structures. optB88-vdW is close kin to rev-vdW-DF2, so their agreement shows little, and RPBE has no dispersion, so it binds large fragments too weakly. A star marks what is adsorbed. Each fragment is alone in its cell on a clean face, where a film that grows is crowded and rough. Energies are electronic, with no zero-point energy unless they say so. The slab is Mo64, with its lowest 32 atoms held, in a cell of 1.12 nm² by 22.5 Å, with a dipole correction. Its k-mesh is 2×2 shifted for structures and 3×3 for energies, which are extrapolated from a Gaussian smearing of 0.2 eV. Each energy had a search for lower electronic states. rev-vdW-DF2's also tested for a magnet, and the other methods have spin only where it found one. Free molecules and solids were relaxed in rev-vdW-DF2 too, in cells and meshes of their own, and each method has one cutoff for them and the slab. Atoms count as bonded within 1.22 times the sum of their covalent radii plus 0.1 Å, and hollows of different stacking aren't told apart. Wavenumbers are with the slab held still, so by the reduced mass the stretch of a bond to one of its atoms is too low, by up to about half where that atom is much the lighter.", "search": "The learned potential PET-MAD relaxed 48 starts, which were made by docking it at random sites. It then tried 32 changes to the lowest. Another learned potential relaxed 96 more starts. DFT relaxed 2 of the proposed structures.", "known_errors": ["Against 9 binding energies of H, O and small molecules on Ru, Rh and Ir, derived from measurements, the mean absolute error was 0.33 eV (29% of the mean size) in rev-vdW-DF2, 0.49 (43%) in r²SCAN+rVV10, 0.33 (29%) in optB88-vdW and 0.29 (25%) in RPBE. In rev-vdW-DF2, all of them were too strong. RPBE's error is mostly that of NH₃ and two alkanes, which it binds too weakly or not at all. In rev-vdW-DF2, 7 differences between them of over 0.2 eV (0.61 on average) were 25% off, and 100% had the right sign. So rev-vdW-DF2 missed our pass mark (0.2 eV and 25%, with differences under 50% off and 85% right in sign). Trends between faces are barely tested. No measured case had a halogen, a precursor or a large ligand, or was on Mo or a compound.", "A random 75 early fragments were searched again, about three times as hard and from another seed. In rev-vdW-DF2 that found a state over 0.1 eV lower (3% of a mean formation energy) in 6 of them, by at most 0.8 eV. The larger ones among them had had about 50 to 65 starts on PET-MAD, where later ones have 112."], "formation_energy_eV": {"reaction": "3 CH4(g) → CHCCH* + 5 H2(g)", "rev-vdW-DF2": 2.0, "r²SCAN+rVV10": 2.25, "optB88-vdW": 2.14, "RPBE": 3.09, "range": "1.09 eV, 46% of their mean size (0.25 eV without RPBE)", "signs": "agree"}, "in_rev-vdW-DF2": {"bonded": "C to 3 Mo (×3)", "bonds_to_the_slab_Å": {"C1–Mo(s)": [2.21, 2.25, 2.3], "C3–Mo(s)": [2.12, 2.15, 2.27], "C4–Mo(s)": [2.2, 2.25, 2.31]}, "own_bonds_Å": {"C1–H2": 1.1, "C1–C3": 1.46, "C3–C4": 1.45, "C4–H5": 1.1}, "bader_charge_e": -1.66, "bader_charges_e": {"C1": -0.62, "H2": 0.07, "C3": -0.59, "C4": -0.59, "H5": 0.07}, "work_function_eV": {"clean": 4.84, "with_it": 4.57}, "d_band_centre_of_the_bonded_atoms_when_clean_eV": -0.21, "largest_move_of_a_slab_atom_Å": 0.17, "wavenumbers_cm-1": "260 304 343 390 440 481 509 682 706 829 895 1018 1188 2952 2969", "structure_Å": "C1 0.00 0.00 1.54; H2 -0.07 -0.46 2.54; C3 -0.02 1.45 1.40; C4 -1.06 2.44 1.58; H5 -1.49 2.59 2.58; Mo(s) -0.39 -1.74 0.09; Mo(s) -1.52 0.76 0.06; Mo(s) 1.49 0.70 0.06; Mo(s) 0.44 3.26 0.10; Mo(s) -2.32 3.41 0.06"}, "run_times": ["a search for a fragment's poses with the learned potential PET-MAD (69 atoms): 127 s on 16 vCPUs (AMD EPYC).", "relaxations with a learned potential, and not DFT (69 atoms): 6 s on one shared H100.", "rev-vdW-DF2 relaxation of a slab, 3 runs (64 to 69 atoms): 29 to 111 s each on 16 vCPUs (AMD EPYC).", "rev-vdW-DF2 single point on a slab, with a search for lower electronic states, 3 runs (64 to 69 atoms): 19 to 242 s each on 16 vCPUs (AMD EPYC).", "r²SCAN+rVV10 single point on a slab, with a search for lower electronic states, 2 runs (64 to 69 atoms): 123 to 216 s each on 16 vCPUs (AMD EPYC).", "optB88-vdW single point on a slab, with a search for lower electronic states, 2 runs (64 to 69 atoms): 37 to 40 s each on 16 vCPUs (AMD EPYC).", "RPBE single point on a slab, with a search for lower electronic states, 2 runs (64 to 69 atoms): 32 to 35 s each on 16 vCPUs (AMD EPYC).", "rev-vdW-DF2 force constants of an adsorbate by finite differences in the DFT code (69 atoms): 547 s on 16 vCPUs (AMD EPYC)."]}